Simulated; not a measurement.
{"material": "amorphous SiO₂/largely crystalline HfO₂ with an oxide layer of 75% Ge and 25% Nb", "family": "dipole layers between amorphous silica and largely crystalline hafnia", "design": {"dopant": "Nb", "codopant": "Ge", "share": 75}, "added_cations_1e14_per_cm2": {"Ge": 5.44, "Nb": 1.81}, "method": "Learned potentials made this structure. NEP89 quenched the two films, and PET-MAD relaxed them, and then, with every mass set to 25 u, melted the middle of the stack at 5000 K, held it at 3200 K for 4.5 ps, cooled it to 1400 K in 9 ps and then to 100 K, and relaxed it. r²SCAN at 500 eV (PAW, Γ point, dipole correction) then relaxed it for up to 12 steps, towards 0.12 eV/Å. Atoms tagged 0 stayed where the potentials put them, and those tagged 2 moved as one body. The undoped stacks' and crystalline oxides' values were calculated beforehand in the DFT code, with the same PAW files. A threshold shift is the vacuum step of a blank, which is the same stack with a layer of HfO₂, less this stack's.", "check_against_measurements": "This method missed its check: for six elements, differences between mean shifts were 0.32 V off, where 0.25 was allowed and predicting no change gives 0.44. That supports a large change's direction, and not its size. The other quantities are unchecked. No measured shift was compared for Ge. No measured shift was compared for Nb.", "limits": "There is no silicon channel, gate metal or fixed charge, and the layer was put at the interface by hand. The potentials have no explicit long-range electrostatics. PET-MAD's energies favour large dipoles more than r²SCAN's do, so it probably exaggerates differences between layers. The slab's free faces can set its gap. The melt's height is fixed by an assumed volume for each oxide, which the added thickness mostly repeats.", "note": "This is one small glass. Its step scatters from glass to glass by 0.6 to 1.2 V, depending on the layer, so only the mean of many is a prediction. A state's shares are as the DFT code divides it among the atoms, and another division would give other shares.", "zero_of_the_shifts": "The blank only adds HfO₂ to HfO₂, which should shift nothing, yet its vacuum step lies 0.26 ± 0.05 V from that of the stack with no layer, for an unknown cause. So the zero of these shifts is unsure by about that much, and those from the blank were mostly more negative than the measured ones. This layer's mean shift is negative from the blank and positive from the stack with no layer, so the calculation doesn't show which way it moves a threshold.", "threshold_shift_of_all_cells_V": {"mean": -0.084, "standard_error": 0.078, "cells": 128, "mean_from_the_stack_with_no_layer": 0.18}, "r2SCAN": {"vacuum_step_hafnia_less_silica_eV": -2.994, "slab_gap_eV": 2.261, "highest_filled_state_shares": {"O": 0.96, "Si": 0.03, "Hf": 0.0, "Ge": 0.01, "Nb": 0.0}, "lowest_empty_state_shares": {"O": 0.32, "Si": 0.0, "Hf": 0.09, "Ge": 0.0, "Nb": 0.59}, "threshold_shift_V": 2.26, "largest_force_left_eV_per_angstrom": 0.072, "dopants": {"Ge": {"effective_coordination_number": 4.06, "oxygen_bond_angstrom": 1.759, "share_of_its_oxygens_on_Si": 0.5, "share_of_its_oxygens_on_Hf": 0.41}, "Nb": {"effective_coordination_number": 4.41, "oxygen_bond_angstrom": 1.915, "share_of_its_oxygens_on_Si": 0.1, "share_of_its_oxygens_on_Hf": 0.8}}, "Si_O_Si_bridges": 39, "oxygens_on_one_Si": 18, "O_O_bonds": 0}, "structure_from_the_learned_potentials": {"cell_angstrom": [10.5, 10.5, 29.0], "elements": "O O Si O O O O O O O Si O O O Si Si O O Si Si O O Si Si O O Si O Si Si O Si Si Si Si Si O Si Si O Si O Si O O O O O Si O O O O O O Si O O O O O O O Si O O Si O O O O O O Hf Hf Hf O O O Hf O O O O O Hf O O O Hf Hf Hf O O O Hf O O O O O Hf O O O O O O O Hf O O O O Hf O Hf O O Hf Hf O O O Hf O O O O O Hf O Hf Hf Hf Hf O Hf O O O Hf O Hf O Ge O O O O O O O Ge Ge O O O O Nb Ge Nb O Ge O Ge O O O", "tags": "1010001011010010111101101000001110001111111110101111000010000010000101112211222121112211111212222121121221212212111112122111222222211112111222211111111111111111111111111", "positions_angstrom": [[8.833, 8.887, 9.892], [10.096, 2.97, 5.93], [10.41, 8.488, 13.402], [10.276, 7.886, 8.053], [8.275, 9.634, 7.41], [0.673, 5.413, 7.172], [8.063, 4.745, 10.236], [6.567, 9.819, 5.265], [1.104, 6.174, 9.562], [9.083, 2.284, 13.286], [7.968, 6.648, 6.279], [4.571, 2.086, 18.24], [10.433, 0.871, 7.475], [6.603, 4.826, 8.271], [7.695, 8.137, 14.599], [10.237, 1.318, 5.92], [9.429, 9.674, 18.049], [9.572, 0.212, 11.606], [5.702, 2.493, 9.496], [2.098, 5.432, 10.6], [8.426, 7.992, 5.423], [2.171, 3.843, 10.513], [5.155, 3.041, 13.865], [3.906, 7.888, 7.829], [8.855, 8.848, 13.732], [9.047, 0.356, 5.296], [1.273, 0.52, 8.306], [5.052, 3.951, 6.45], [8.095, 9.594, 5.797], [8.754, 8.41, 8.362], [2.016, 1.628, 14.79], [4.559, 7.199, 10.606], [2.041, 2.257, 10.721], [2.573, 0.771, 5.766], [4.541, 2.48, 6.9], [5.128, 10.182, 5.93], [7.046, 2.17, 17.931], [9.791, 1.778, 11.908], [10.138, 9.532, 10.653], [3.913, 0.182, 16.579], [6.526, 5.107, 9.89], [1.578, 5.9, 12.041], [3.651, 6.874, 15.482], [5.572, 3.871, 10.392], [3.651, 8.285, 14.67], [2.347, 10.496, 7.201], [3.276, 1.432, 11.303], [4.578, 6.407, 7.68], [8.512, 3.355, 9.475], [9.185, 2.518, 10.641], [6.059, 6.562, 10.393], [7.237, 2.518, 8.871], [7.896, 7.128, 7.848], [5.435, 1.147, 6.612], [3.135, 2.264, 6.104], [9.962, 4.317, 6.892], [5.711, 1.127, 10.283], [4.354, 2.448, 8.507], [2.32, 7.533, 7.59], [6.473, 6.124, 5.922], [8.878, 5.3, 6.169], [1.109, 0.936, 5.085], [4.217, 8.284, 9.402], [0.96, 6.769, 8.066], [9.624, 3.639, 8.339], [4.681, 8.892, 6.816], [5.628, 5.337, 7.073], [1.73, 1.772, 9.192], [3.78, 10.468, 5.006], [0.195, 8.494, 11.789], [5.089, 6.183, 15.654], [0.759, 9.973, 9.524], [5.727, 5.622, 21.983], [6.982, 2.12, 23.564], [3.225, 7.17, 18.79], [6.044, 2.028, 19.843], [8.45, 5.624, 22.17], [5.728, 2.12, 21.982], [5.69, 0.371, 23.939], [2.564, 10.19, 15.034], [5.688, 7.376, 23.939], [4.412, 0.524, 20.273], [0.881, 2.051, 11.856], [2.205, 2.339, 19.184], [0.435, 3.872, 23.931], [9.566, 7.372, 22.458], [10.091, 3.845, 20.275], [9.647, 7.288, 20.35], [7.26, 3.827, 19.896], [5.707, 1.229, 16.586], [0.43, 1.938, 19.939], [6.984, 9.118, 23.564], [4.782, 7.253, 20.297], [3.202, 2.123, 22.179], [5.73, 9.117, 21.981], [9.564, 3.872, 22.456], [0.436, 0.371, 23.932], [7.052, 1.242, 15.165], [8.452, 9.121, 22.171], [4.684, 3.893, 20.254], [7.044, 5.184, 17.713], [4.314, 7.375, 22.469], [5.569, 9.716, 11.859], [8.131, 7.37, 23.988], [2.876, 3.872, 23.991], [1.347, 7.617, 19.373], [5.688, 3.874, 23.94], [3.886, 9.083, 18.782], [8.129, 3.872, 23.983], [1.727, 9.121, 23.564], [4.505, 5.563, 18.355], [0.434, 7.372, 23.932], [2.681, 5.813, 14.71], [2.071, 5.241, 19.332], [5.977, 5.469, 19.698], [8.383, 3.613, 15.944], [3.367, 3.839, 18.508], [0.478, 5.616, 21.975], [2.593, 3.795, 16.708], [1.728, 5.62, 23.563], [6.983, 5.622, 23.564], [9.83, 5.339, 18.264], [6.326, 10.008, 17.669], [1.494, 10.5, 19.665], [9.565, 0.373, 22.458], [3.2, 9.124, 22.179], [2.876, 0.373, 23.994], [3.2, 5.624, 22.177], [0.475, 2.12, 21.977], [8.131, 0.371, 23.986], [4.316, 0.373, 22.47], [6.939, 0.327, 20.129], [8.361, 3.707, 18.104], [3.12, 0.459, 18.485], [5.695, 9.294, 19.842], [4.316, 3.874, 22.467], [5.638, 1.93, 12.849], [6.83, 5.251, 15.555], [9.667, 0.411, 20.424], [0.477, 9.117, 21.977], [8.448, 2.121, 22.17], [1.729, 2.122, 23.563], [2.874, 7.372, 23.992], [0.052, 9.145, 19.886], [3.701, 3.672, 13.43], [1.228, 5.769, 13.693], [9.67, 0.944, 15.577], [3.578, 5.956, 10.322], [9.945, 2.037, 18.127], [0.947, 9.416, 14.213], [7.15, 7.986, 19.054], [3.853, 10.414, 13.522], [8.066, 8.265, 16.202], [7.732, 8.972, 17.713], [4.847, 0.799, 11.768], [1.432, 0.107, 17.044], [0.065, 6.975, 14.028], [6.348, 4.086, 14.075], [7.73, 6.528, 14.447], [0.256, 5.744, 19.749], [10.261, 0.582, 17.127], [2.492, 3.362, 14.872], [2.929, 7.252, 16.877], [8.521, 2.123, 14.916], [4.684, 2.582, 15.394], [4.826, 8.88, 13.238], [4.298, 7.548, 12.173], [6.232, 8.73, 14.323], [0.868, 4.128, 14.208]]}, "structure_after_r2SCAN": {"cell_angstrom": [10.5, 10.5, 29.0], "elements": "O O Si O O O O O O O Si O O O Si Si O O Si Si O O Si Si O O Si O Si Si O Si Si Si Si Si O Si Si O Si O Si O O O O O Si O O O O O O Si O O O O O O O Si O O Si O O O O O O Hf Hf Hf O O O Hf O O O O O Hf O O O Hf Hf Hf O O O Hf O O O O O Hf O O O O O O O Hf O O O O Hf O Hf O O Hf Hf O O O Hf O O O O O Hf O Hf Hf Hf Hf O Hf O O O Hf O Hf O Ge O O O O O O O Ge Ge O O O O Nb Ge Nb O Ge O Ge O O O", "tags": "1010001011010010111101101000001110001111111110101111000010000010000101112211222121112211111212222121121221212212111112122111222222211112111222211111111111111111111111111", "positions_angstrom": [[8.839, 8.867, 9.901], [10.096, 2.97, 5.93], [10.501, 8.387, 13.342], [10.276, 7.886, 8.053], [8.275, 9.634, 7.41], [0.673, 5.413, 7.172], [8.072, 4.684, 10.258], [6.567, 9.819, 5.265], [1.108, 6.142, 9.55], [9.154, 2.264, 13.236], [7.968, 6.648, 6.279], [4.636, 1.851, 18.159], [10.433, 0.871, 7.475], [6.603, 4.826, 8.271], [7.78, 7.955, 14.487], [10.237, 1.318, 5.92], [9.501, 9.45, 17.915], [9.633, 0.153, 11.627], [5.725, 2.457, 9.462], [2.118, 5.382, 10.55], [8.426, 7.992, 5.423], [2.23, 3.796, 10.51], [5.282, 2.891, 13.794], [3.906, 7.888, 7.829], [8.946, 8.717, 13.688], [9.047, 0.356, 5.296], [1.273, 0.52, 8.306], [5.052, 3.951, 6.45], [8.095, 9.594, 5.797], [8.754, 8.41, 8.362], [2.14, 1.506, 14.724], [4.573, 7.147, 10.563], [2.117, 2.211, 10.708], [2.573, 0.771, 5.766], [4.541, 2.48, 6.9], [5.128, 10.182, 5.93], [7.103, 1.96, 17.854], [9.863, 1.724, 11.865], [10.166, 9.486, 10.635], [3.987, -0.003, 16.501], [6.541, 5.055, 9.892], [1.576, 5.831, 11.993], [3.769, 6.725, 15.386], [5.602, 3.807, 10.401], [3.771, 8.168, 14.646], [2.347, 10.496, 7.201], [3.351, 1.386, 11.306], [4.578, 6.407, 7.68], [8.535, 3.316, 9.471], [9.246, 2.45, 10.598], [6.074, 6.511, 10.39], [7.259, 2.502, 8.849], [7.896, 7.128, 7.848], [5.435, 1.147, 6.612], [3.135, 2.264, 6.104], [9.962, 4.317, 6.892], [5.745, 1.05, 10.183], [4.354, 2.448, 8.507], [2.32, 7.533, 7.59], [6.473, 6.124, 5.922], [8.878, 5.3, 6.169], [1.109, 0.936, 5.085], [4.224, 8.268, 9.405], [0.96, 6.769, 8.066], [9.624, 3.639, 8.339], [4.681, 8.892, 6.816], [5.628, 5.337, 7.073], [1.773, 1.747, 9.191], [3.78, 10.468, 5.006], [0.255, 8.417, 11.733], [5.217, 6.049, 15.591], [0.769, 9.96, 9.515], [5.777, 5.353, 21.878], [7.032, 1.851, 23.459], [3.292, 6.914, 18.676], [6.103, 1.792, 19.745], [8.5, 5.355, 22.064], [5.778, 1.851, 21.877], [5.74, 0.102, 23.834], [2.66, 10.052, 14.935], [5.738, 7.108, 23.833], [4.466, 0.266, 20.176], [0.953, 1.996, 11.839], [2.249, 2.088, 19.069], [0.485, 3.603, 23.826], [9.616, 7.103, 22.352], [10.13, 3.586, 20.169], [9.709, 7.023, 20.249], [7.318, 3.582, 19.835], [5.786, 1.041, 16.486], [0.481, 1.669, 19.825], [7.034, 8.85, 23.459], [4.852, 6.996, 20.198], [3.252, 1.854, 22.073], [5.78, 8.848, 21.876], [9.614, 3.603, 22.351], [0.486, 0.102, 23.826], [7.176, 1.041, 15.112], [8.502, 8.852, 22.065], [4.737, 3.629, 20.173], [7.141, 4.978, 17.671], [4.364, 7.106, 22.364], [5.648, 9.611, 11.768], [8.181, 7.101, 23.882], [2.926, 3.603, 23.886], [1.4, 7.351, 19.25], [5.738, 3.605, 23.834], [3.949, 8.827, 18.682], [8.179, 3.603, 23.878], [1.777, 8.852, 23.459], [4.579, 5.301, 18.259], [0.484, 7.103, 23.826], [2.83, 5.679, 14.564], [2.157, 4.998, 19.266], [6.035, 5.216, 19.596], [8.476, 3.424, 15.913], [3.428, 3.582, 18.416], [0.528, 5.347, 21.87], [2.723, 3.652, 16.608], [1.778, 5.351, 23.458], [7.033, 5.353, 23.459], [9.949, 5.084, 18.148], [6.383, 9.808, 17.577], [1.54, 10.243, 19.552], [9.615, 0.104, 22.353], [3.25, 8.856, 22.073], [2.926, 0.104, 23.888], [3.25, 5.355, 22.072], [0.525, 1.851, 21.871], [8.181, 0.102, 23.881], [4.366, 0.104, 22.364], [6.988, 0.086, 20.053], [8.438, 3.483, 18.043], [3.185, 0.214, 18.385], [5.757, 9.048, 19.733], [4.366, 3.606, 22.362], [5.766, 1.772, 12.791], [6.952, 5.116, 15.484], [9.725, 0.135, 20.322], [0.527, 8.848, 21.871], [8.498, 1.852, 22.065], [1.779, 1.853, 23.458], [2.924, 7.103, 23.886], [0.109, 8.882, 19.754], [3.839, 3.54, 13.359], [1.314, 5.667, 13.647], [9.804, 0.801, 15.445], [3.592, 5.91, 10.27], [9.991, 1.787, 18.033], [1.02, 9.346, 14.134], [7.243, 7.795, 18.957], [3.962, 10.299, 13.46], [8.103, 8.022, 16.113], [7.791, 8.778, 17.6], [4.932, 0.699, 11.676], [1.504, -0.112, 16.947], [0.213, 6.911, 14.046], [6.482, 3.923, 14.039], [7.842, 6.348, 14.311], [0.339, 5.494, 19.646], [10.331, 0.361, 16.996], [2.597, 3.242, 14.767], [2.994, 7.001, 16.784], [8.608, 1.97, 14.84], [4.81, 2.426, 15.321], [4.922, 8.777, 13.154], [4.301, 7.474, 12.136], [6.329, 8.566, 14.214], [0.952, 4.034, 14.193]]}, "run_times": ["melt and quench of 2 cells with the learned potential PET-MAD, 64 runs (169 atoms): 3,325 to 6,371 s each on 4 vCPUs (AMD EPYC, Intel Xeon).", "r²SCAN relaxation, 128 runs (169 atoms): 109 to 1,990 s each on 16 vCPUs (AMD EPYC, Intel Xeon).", "HSE06 single point, 4 runs (169 atoms): 419 to 728 s each on 16 vCPUs (AMD EPYC, Intel Xeon)."]}